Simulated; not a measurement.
{"formula": "Ba5Mg2Zn", "space_group": "Pbam", "property": "magnetic moments under pressure", "method": {"name": "r²SCAN, from cells of slightly less and more volume with the shape and atoms relaxed, at 0 K", "program": "dft", "known_error": "In our tests of r²SCAN on three strongly magnetic metals, the net moment's fall with pressure was within 12% of the measured one in two of them, but three times too small in YFe₂, and in 29 crystals whose d ln m/d ln V was 1 or more, another meta-GGA found no magnetic order in half, and typically differed by a factor of two in the rest."}, "caution": "The crystal's structure or ground state is in some doubt; see the notes after the results.", "structure": {"cell": {"a": 7.8, "b": 15.116, "c": 6.061}, "sites": [["Ba", "2a", 0, 0, 0], ["Ba", "4g", 0.1199, 0.2864, 0], ["Ba", "4h", 0.1599, 0.5974, 0.5], ["Mg", "4h", 0.1376, 0.8599, 0.5], ["Zn", "2c", 0, 0.5, 0]], "relaxed_in": "r²SCAN", "starting_structure": "a calculated one from the Alexandria database"}, "values": {"log_moment_slope_with_log_volume": 1.13, "hydrostatic_bulk_modulus_GPa": 13.6}, "ground_state": {"method": "r²SCAN", "program": "dft", "energy_above_hull_meV_per_atom": 44, "magnetic_order": "antiferromagnetic"}, "notes_on_the_results": {"notes": ["With 2% less and more volume (steps of 0.02 in ln V), and the shape and atoms relaxed, in the same magnetic order, the pressure changes by +0.28 and −0.26 GPa, which is a bulk modulus of 13.6 GPa. Each 1% of volume changes a by 0.42%, b by 0.31% and c by 0.27%.", "The integral of the spin density's size, which is 0.29 μB per atom, changes by −2.41% when squeezed and by +2.13% when stretched, so d ln m/d ln V is 1.13.", "The remaining notes are on the crystal's structure and ground state.", "Only some starts reach its moments, and DFT often gives such a metal moments that the real one lacks, so this one's may not be real."]}, "run_times": {"this_property": ["r²SCAN relaxation in a fixed cell, 7 runs (16 atoms, 140 k-points, spin-polarised): from 4.6 min (1 step) to 24 min (3 steps) on 16 vCPUs (Intel Xeon), summing to 61 min."]}}